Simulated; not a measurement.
{"formula": "Au3Sn2Bi", "space_group": "P2_1/m", "property": "Bader charges", "method": {"name": "r²SCAN, with Bader's analysis of the density", "program": "our DFT code", "known_error": "In our tests on over 100 crystals, our DFT code's and VASP's mean charges of an element differed by 0.01 e in the median, and by about 0.3 e at most, in perchlorates, where our DFT code's match a calculation with all the electrons."}, "notes": ["A Bader charge is not an oxidation state: in a salt it's usually smaller, and in an alloy it also counts how the atoms share the space.", "Our own script averages the atoms' charges, and gives any maximum of the density on a bond between two like atoms of a non-metal or metalloid to those atoms.", "Electrons between the atoms, as in an electride, count as an atom's unless the density has a maximum there.", "The values leave out spin–orbit coupling."], "structure": {"cell": {"a": 7.425, "b": 4.237, "c": 9.459, "beta": 105.64}, "sites": [["Au", "2e", 0.1395, 0.25, 0.1514], ["Au", "2e", 0.268, 0.25, 0.511], ["Au", "2e", 0.37, 0.25, 0.8313], ["Sn", "2e", 0.5127, 0.25, 0.3306], ["Sn", "2e", 0.7446, 0.25, 0.0078], ["Bi", "2e", 0.9632, 0.25, 0.6603]], "relaxed_in": "r²SCAN", "starting_structure": "a calculated one from the Alexandria database"}, "values": {"mean_charges_e": {"Au": -0.68, "Sn": 0.75, "Bi": 0.56}, "mean_basin_volumes_Å3": {"Au": 24.8, "Sn": 21.3, "Bi": 26.3}}, "ground_state": {"method": "r²SCAN", "program": "our DFT code", "energy_above_hull_meV_per_atom": 45, "magnetic_order": "none"}, "run_times": {"this_property": ["Our DFT code, r²SCAN single point with Bader charges (12 atoms, 320 k-points): 31 s on 16 vCPUs (Intel Xeon)."]}}